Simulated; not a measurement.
{"formula": "La6PdTe2", "space_group": "P-62m", "property": "Bader charges", "method": {"name": "r²SCAN+rVV10, with Bader's analysis of the density", "program": "our DFT code", "known_error": "In our tests on over 100 crystals, our DFT code's and VASP's mean charges of an element differed by 0.01 e in the median, and by about 0.3 e at most, in perchlorates, where our DFT code's match a calculation with all the electrons."}, "notes": ["Sites are numbered by element in the order of the structure's list, and are given only where an element's atoms differ by 0.05 e or more.", "A Bader charge is not an oxidation state: in a salt it's usually smaller, and in an alloy it also counts how the atoms share the space.", "Our own script averages the atoms' charges, and gives any maximum of the density on a bond between two like atoms of a non-metal or metalloid to those atoms.", "Electrons between the atoms, as in an electride, count as an atom's unless the density has a maximum there.", "The values leave out spin–orbit coupling."], "caution": "The crystal's structure or ground state is in some doubt; see the notes after the results.", "values": {"mean_charges_e": {"La": 0.82, "Pd": -1.85, "Te": -1.54}, "charges_of_unlike_sites_e": {"La1": 0.79, "La2": 0.85}, "mean_basin_volumes_Å3": {"La": 28.9, "Pd": 30.7, "Te": 37.7}}, "structure": {"cell": {"a": 8.864, "c": 4.104}, "sites": [["La", "3f", 0.4195, 0, 0], ["La", "3g", 0.754, 0, 0.5], ["Pd", "1a", 0, 0, 0], ["Te", "2d", "1/3", "2/3", 0.5]], "relaxed_in": "r²SCAN+rVV10", "starting_structure": "a calculated one from the Alexandria database"}, "ground_state": {"method": "r²SCAN+rVV10", "program": "our DFT code", "energy_above_hull_meV_per_atom": 13, "magnetic_order": "ferrimagnetic", "kind_of_order_is_decided_in_this_method": false}, "notes_on_the_results": {"notes": ["The remaining notes are on the crystal's structure and ground state.", "Learned potentials relaxed some other structures of this formula and put them higher, and DFT didn't calculate them, so one may still be lower.", "The magnetic order is undecided, since a rougher run with opposed spins, which are slight within the atomic spheres, ended near or below parallel spins and wasn't followed up. DFT often gives a metal weak moments that the real one lacks, so this one's may not be real.", "In its magnetic order, a distortion shifts atoms by up to 0.02 Å, which is averaged out in the structure that is given."]}, "run_times": {"this_property": ["Our DFT code, r²SCAN+rVV10 single point with Bader charges, with its SCF unconverged (18 atoms, 216 k-points, spin-polarised): 17 min on 16 vCPUs (AMD EPYC).", "Our DFT code, r²SCAN+rVV10 single point with Bader charges (18 atoms, 216 k-points, spin-polarised): 23 min on 32 vCPUs (AMD EPYC).", "Together these used 17 vCPU-hours."]}}